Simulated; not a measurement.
{"formula": "Ti2BiSe", "space_group": "P2_1/c", "property": "orbital make-up of the electronic states", "method": {"name": "r²SCAN, with Löwdin's projections of the states", "program": "our DFT code", "known_error": "In our tests on 61 crystals, our DFT code and VASP agreed within 0.05 eV on a centre and 1 point on a share nine times in ten, but another choice of orbitals often changes a share by 10 to 60% of itself, and typically moves a centre by 0.1 eV, or by 0.3 for an early metal's d and 0.7 for a metal's p."}, "notes": ["Our DFT code projects the states on free atoms' orbitals, made orthogonal by Löwdin's method, and our own script averages over energy, so counts and shares are approximate.", "A shell's centre is the mean energy of the middle 80% of its filled states, over all its element's atoms, and its marks are the means around their 10% and 90% points. Its count includes its share of the bonds, so a formally empty shell has one too.", "Energies are from the Fermi level, and states are counted down to −17 eV. A shell may have gaps between its marks, so its centre is a mean and needn't be a level. Weight in a distant band can pull a mark far out, and the centre too.", "Densities of states are of both spins, and are converged to about 5%, except beside narrow peaks and in dips. Those at the Fermi level are averaged over about 0.1 eV, so beside a steep edge they take in its tail.", "The rest of the states lies in shells that aren't named, such as most elements' outer s, or in no orbital, as between the atoms. Most metals' empty p shells aren't projected on, so their neighbours' counts and shares take in part of that weight.", "These states are calculated without spin–orbit coupling, which would split Bi 6p and Se 4p.", "The remaining notes are on the crystal's structure and ground state.", "r²SCAN can give a metal moments that are too large, or that the real one lacks, and can choose the wrong order."], "values": {"filled_shells": {"Ti 3d": {"electrons_per_atom": 3.0, "centre_eV": -1.8, "lower_mark_eV": -5.7, "upper_mark_eV": -0.4}, "Bi 6s": {"electrons_per_atom": 1.7, "centre_eV": -11.24, "lower_mark_eV": -12.0, "upper_mark_eV": -9.1}, "Bi 6p": {"electrons_per_atom": 3.7, "centre_eV": -2.78, "lower_mark_eV": -5.3, "upper_mark_eV": -1.2}, "Se 4p": {"electrons_per_atom": 4.6, "centre_eV": -4.98, "lower_mark_eV": -6.2, "upper_mark_eV": -3.2}}, "states_at_the_fermi_level_per_eV_per_atom": 0.25, "mean_states_per_eV_per_atom_in_ranges_from_the_fermi_level": {"−1.5 to 0 eV": 0.69, "−0.3 to 0 eV": 0.36, "0 to 0.3 eV": 0.52, "0 to 1.5 eV": 1.08}, "shares_at_the_fermi_level_percent": {"Ti 3d": 86, "Bi 6p": 7, "Se 4p": 3, "the rest": 4}, "states_at_the_fermi_level_per_eV_per_atom_of_its_element": {"Ti 3d": 0.43, "Bi 6s": 0.003, "Bi 6p": 0.069, "Se 4p": 0.026}}, "structure": {"cell": {"a": 7.625, "b": 6.703, "c": 6.45, "beta": 90.09}, "sites": [["Ti", "4e", 0.0981, 0.1876, 0.4989], ["Ti", "4e", 0.3252, 0.7051, 0.996], ["Bi", "4e", 0.3828, 0.0985, 0.7819], ["Se", "4e", 0.1135, 0.5782, 0.7126]], "relaxed_in": "r²SCAN", "starting_structure": "a calculated one from the Alexandria database"}, "ground_state": {"method": "r²SCAN", "program": "our DFT code", "energy_above_hull_meV_per_atom": 42, "magnetic_order": "antiferromagnetic"}, "notes_on_the_results": {"notes": ["Within 1.5 eV of the Fermi level the density of states, per eV and atom and averaged over about 0.1 eV, is highest (1.43) at +1.30 eV. Within 1.5 eV of the Fermi level it is lowest (0.24) at −0.05 eV."]}, "run_times": {"this_property": ["Our DFT code, r²SCAN single point with density of states (32 atoms, 108 k-points, 500-point k-mesh for the density of states, spin-polarised): 11 min on 16 vCPUs (Intel Xeon)."]}}